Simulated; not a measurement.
{"formula": "AlSnPo", "space_group": "R-3m", "property": "band gap", "method": {"name": "HSE06, without phonons or spin–orbit coupling, but for the values that name the coupling", "program": "dft", "known_error": "In our tests HSE06 closed several narrow gaps, of up to 0.3 eV, and an optical one of 0.75 eV. A zero can also be false where the real crystal has a lower symmetry."}, "notes": ["The calculation keeps the crystal's symmetry, so it could miss a gap that needs orbitals or charges to order, or atoms to pair.", "The remaining notes are on the crystal's structure and ground state.", "Nearly all the compounds of Po from which the hull is built are copies of like elements' compounds, so a missing competing phase is likelier than usual."], "caution": "The crystal's structure or ground state is in some doubt; see the notes after the results.", "values": {"band_gap_eV": 0.0, "band_gap_with_spin_orbit_eV": 0.0}, "structure": {"cell": {"a": 4.374, "c": 37.08}, "sites": [["Al", "6c", 0, 0, 0.2525], ["Sn", "6c", 0, 0, 0.1814], ["Po", "6c", 0, 0, 0.3804]], "relaxed_in": "r²SCAN+rVV10", "starting_structure": "a guess, made by putting other elements into a structure that learned potentials had estimated from like compounds, and scaling its cell"}, "ground_state": {"method": "r²SCAN+rVV10", "program": "dft", "energy_above_hull_meV_per_atom": 23, "band_gap_eV": 0.0, "band_gap_with_spin_orbit_eV": 0.0, "magnetic_order": "none"}, "notes_on_the_results": {"notes": ["The bands touch, cross or nearly do, so any gap is under 0.05 eV.", "The band edges aren't followed once the gap has closed, so how far the bands overlap or have crossed is unknown.", "When HSE06 is made self-consistent with spin–orbit coupling, any gap is still under 0.05 eV.", "The remaining notes are on the crystal's structure and ground state.", "The ground state's bands, in r²SCAN+rVV10, touch or overlap only slightly, and that functional can close a real gap."]}, "run_times": {"this_property": ["HSE06 single point with band energies (6 atoms, 100 k-points, bands at 2 k-points): 44 s on 16 vCPUs (Intel Xeon).", "HSE06+SOC single point with band energies (6 atoms, 100 k-points, bands at 2 k-points): 7.8 min on 16 vCPUs (Intel Xeon).", "Together these used 2.3 vCPU-hours."]}}